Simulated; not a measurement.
{"formula": "RuO2F", "space_group": "Pnna", "property": "lattice thermal conductivity", "of": {"temperature_K": 300}, "method": {"name": "the phonons' Boltzmann equation with three-phonon, four-phonon and isotope scattering but none by spins, and wave-like tunnelling between branches, on forces from r²SCAN", "program": "The DFT code, phono3py 4.13 and FourPhonon 1.3, with our own scripts for the force constants", "known_error": "In our test of r²SCAN near 300 K on 44 crystals that are bonded in three dimensions, it lay typically 13% above single crystals' measured values and 50% above polycrystals', and one in ten was off by a factor of 2. None of those was a metal or a magnet, or held hydrogen."}, "notes": ["The crystal is taken as perfectly ordered, and any mixing of its elements on one kind of site, as in a solid solution, would usually lower the conductivity, and greatly if their masses differ widely.", "The conductivity is a mean over directions, for the perfect lattice as it is at 0 K, whether or not that survives to this temperature.", "The force constants were fitted to the forces in 86 randomly displaced supercells, with Born charges found by perturbation theory with PBEsol+U, on the crystal as relaxed in that, with a U of 3.5 eV on Ru.", "The forces are those of the antiferromagnetic state that was calculated, at 0 K. Heat that the spins carry is left out, and so is their scattering of phonons. That scattering would lower the lattice's part, above all where the spins are disordered. In our test at 300 K, MnF₂, MnO and MnTe, and NiO and Fe₂O₃ with a U, came out at 0.7 to 1.4 times their measured conductivities, but Cr₂O₃ at 3.4 times.", "The strongest bonds set the cubic forces' share, which says little of a loosely held atom.", "The carriers' medians are weighted by the heat that each mode carries, and that of the free path needn't be the product of the other two. These medians follow whichever modes still carry the heat, so more scattering can raise them.", "The carriers' speed along a direction is only its part that way, and the figures that name no direction are of the mean.", "Branches are counted from the lowest at each wavevector.", "The phonons' mesh has 495 wavevectors, and a listed mode's share of the heat is that of all its equivalent wavevectors together. The modes nearest Γ also stand for the longer waves that the mesh misses, so their shares, and those of the lowest frequencies, depend on the mesh.", "Tunnelling between branches is in the conductivity, and is left out of the shares of the heat and of the medians.", "The heat capacity and the diffusivity too are the vibrations' alone.", "Wavevectors q are in the reciprocal axes of the conventional cell.", "The remaining notes are on the crystal's structure and ground state.", "r²SCAN can choose the wrong magnetic order, or give one to a crystal that really has none."], "caution": "The crystal's structure or ground state is in some doubt; see the notes after the results.", "values": {"conductivity_W_per_m_K": 9.7, "conductivity_by_axis_W_per_m_K": {"a": 14, "b": 7.0, "c": 7.9}, "isotopically_pure_conductivity_W_per_m_K": 9.9, "conductivity_in_100_nm_grains_W_per_m_K": 6.3, "conductivity_by_axis_within_one_100_nm_grain_W_per_m_K": {"a": 9.8, "b": 4.5, "c": 4.5}, "frequency_below_which_heat_is_carried_in_100_nm_grains_cm-1": {"50%": 71, "90%": 232}, "percent_of_heat_by_the_lowest_three_branches_in_100_nm_grains": 49, "lattice_thermal_diffusivity_mm2_per_s": 4.1, "isochoric_heat_capacity_MJ_per_m3_K": 2.35, "heat_carriers": {"median_free_path_nm": 48, "median_speed_km_per_s": 2.4, "median_lifetime_ps": 17, "percent_of_heat_capacity_that_carries_half_the_heat": 1.8}, "heat_carriers_along_the_best_direction": {"median_speed_km_per_s": 2.5, "median_lifetime_ps": 16, "percent_of_heat_capacity_that_carries_half_the_heat": 1.2}, "heat_carriers_along_the_worst_direction": {"median_speed_km_per_s": 1.6, "median_lifetime_ps": 18, "percent_of_heat_capacity_that_carries_half_the_heat": 1.1}, "frequency_below_which_heat_is_carried_cm-1": {"50%": 61, "90%": 166}, "percent_of_heat_by_frequency_cm-1": {"0 to 50": 37, "50 to 100": 45, "100 to 150": 8, "150 to 200": 3, "200 to 250": 2, "250 to 300": 1, "over 300": 5}, "percent_of_heat_by_branch": {"1": 21, "2": 22, "3": 17, "4": 14, "5": 10, "6": 2, "7 to 48": 14}, "modes_that_carry_the_most_heat": [{"branch": 2, "at": "q = (1/9, 0, 0)", "equivalent_wavevectors": 2, "frequency_cm-1": 16, "speed_km_per_s": 2.5, "lifetime_ps": 190, "percent_of_heat": 1.9}, {"branch": 3, "at": "q = (0, 0, 1/5)", "equivalent_wavevectors": 2, "frequency_cm-1": 36, "speed_km_per_s": 4.5, "lifetime_ps": 51, "percent_of_heat": 1.9}, {"branch": 4, "at": "q = (1/9, 1/11, 1/5)", "equivalent_wavevectors": 8, "frequency_cm-1": 59, "speed_km_per_s": 4.9, "lifetime_ps": 16, "percent_of_heat": 1.8}, {"branch": 2, "at": "q = (1/9, 1/11, 1/5)", "equivalent_wavevectors": 8, "frequency_cm-1": 35, "speed_km_per_s": 2.7, "lifetime_ps": 44, "percent_of_heat": 1.6}, {"branch": 1, "at": "q = (0, 1/11, 1/5)", "equivalent_wavevectors": 4, "frequency_cm-1": 22, "speed_km_per_s": 2.2, "lifetime_ps": 120, "percent_of_heat": 1.6}, {"branch": 1, "at": "q = (0, 0, 1/5)", "equivalent_wavevectors": 2, "frequency_cm-1": 19, "speed_km_per_s": 2.4, "lifetime_ps": 160, "percent_of_heat": 1.6}, {"branch": 3, "at": "q = (0, 1/11, 1/5)", "equivalent_wavevectors": 4, "frequency_cm-1": 43, "speed_km_per_s": 4.2, "lifetime_ps": 32, "percent_of_heat": 1.5}, {"branch": 2, "at": "q = (1/9, 0, 1/5)", "equivalent_wavevectors": 4, "frequency_cm-1": 28, "speed_km_per_s": 2.6, "lifetime_ps": 80, "percent_of_heat": 1.5}], "heat_capacity_weighted_anharmonic_linewidth_percent_of_frequency": 1.4, "cubic_forces_at_classical_thermal_displacements_percent_of_harmonic": 17, "four_phonon_percent_of_heat_carrying_phonons_scattering": 13, "tunnelling_percent_of_conductivity": 3}, "structure": {"cell": {"a": 5.279, "b": 4.712, "c": 8.574}, "sites": [["Ru", "4c", 0.25, 0, 0.0744], ["O", "8e", 0.0616, 0.2088, 0.9339], ["F", "4d", 0.1146, 0.25, 0.25]], "relaxed_in": "r²SCAN", "starting_structure": "a calculated one from the Alexandria database"}, "ground_state": {"method": "r²SCAN", "program": "dft", "energy_above_hull_meV_per_atom": 67, "magnetic_order": "antiferromagnetic"}, "notes_on_the_results": {"notes": ["The conductivity would be 24% higher without four-phonon scattering, and 2% lower in the relaxation-time approximation.", "Our own correction for the longest sound waves, which phono3py's mesh samples poorly, gives 10% of the conductivity.", "The grains' walls are taken to scatter every phonon. The conductivity in grains includes 0.31 W/(m K) of tunnelling, which was calculated again with the walls' scattering added to the modes' widths. The values by axis within one grain include tunnelling.", "Tunnelling isn't calculated again for the mean values without four-phonon scattering and with one isotope of each element, but is held at 0.30 W/(m K).", "By the fitted force constants, the lowest optical mode at Γ is 43 cm⁻¹, with 58% of its kinetic energy on F, 26% on Ru and 16% on O; and the lowest mode of the waves that double the cell, at q = (0, 0, 1/2), is 43 cm⁻¹, with 60% of its kinetic energy on Ru, 22% on F and 18% on O. A mode can be low because its atoms are heavy, so these shares needn't show which atom is held most loosely.", "A separate calculation of its harmonic spectrum, by frozen waves, found no imaginary mode at its own wavevectors.", "The remaining notes are on the crystal's structure and ground state.", "Without a U, the gap in r²SCAN of a compound with moments on an open d shell can be several times too narrow.", "The ground state leaves out spin–orbit coupling, which is strong on Ru, and can change or remove the moments, and with them the order and any gap."]}, "run_times": {"this_property": ["Drawing of randomly displaced supercells: 2 s on 4 vCPUs (Intel Xeon).", "r²SCAN single point, 90 runs (spin-polarised): from 14 s (48 atoms, 8 k-points) to 1.9 min (80 atoms, 18 k-points) on 16 vCPUs (Intel Xeon), summing to 63 min.", "PBEsol+U single point, 2 runs (16 atoms, spin-polarised): 16 s (48 k-points) and 50 s (180 k-points) on 4 vCPUs (Intel Xeon).", "PBEsol+U relaxation (16 atoms, 48 k-points, spin-polarised, 6 steps): 39 s on 4 vCPUs (Intel Xeon).", "PBEsol+U single point with band energies, 2 runs (16 atoms, 180 k-points, spin-polarised): 24 s (bands at 47 k-points) and 26 s (bands at 88 k-points) on 16 vCPUs (Intel Xeon).", "PBEsol+U single point with band energies, 2 runs (16 atoms, 180 k-points, bands at 15 k-points, spin-polarised): 47 to 70 s each on 4 vCPUs (Intel Xeon).", "PBEsol+U DFPT permittivity and Born charges with their ground state (16 atoms, 108 k-points, further k-points of its own for the field's response, spin-polarised): 1.8 min on 16 vCPUs (Intel Xeon).", "phono3py and FourPhonon, phonon Boltzmann transport with three-phonon scattering and randomly sampled four-phonon processes, after a fit of force constants to given forces (16 atoms, 495 three-phonon q-points): 3.5 min on 16 vCPUs (AMD EPYC).", "Together these used 19 vCPU-hours."]}}